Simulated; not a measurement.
{"formula": "Cu2V2O7", "space_group": "C2/m", "property": "effective masses", "method": {"name": "r²SCAN without spin–orbit coupling or phonons, as the bare bands' conductivity masses, averaged over each edge's carriers at 300 K", "program": "The DFT code and BoltzTraP2 26.3.1", "known_error": "We have no test on magnets or on bands as narrow as its holes', whose masses depend strongly on the functional, and whose real carriers often hop as small polarons."}, "notes": ["A carrier's mass is the harmonic mean over directions.", "The distance to the next band is the least at one k-point, among the states within 0.1 eV of the edge.", "The moments are held in their order, which a real crystal may have lost at 300 K. Another order, even of nearly the same energy, can halve or double a heavy mass.", "Coordinates of k are in the reciprocal axes of the conventional cell.", "The remaining notes are on the crystal's structure and ground state.", "r²SCAN can choose the wrong magnetic order, or give one to a crystal that really has none."], "caution": "Some of these results are doubtful; see the notes after them.", "structure": {"cell": {"a": 7.612, "b": 8.167, "c": 5.103, "beta": 113.43}, "sites": [["Cu", "4g", 0, 0.3199, 0], ["V", "4i", 0.1993, 0, 0.4105], ["O", "2c", 0, 0, 0.5], ["O", "4i", 0.4013, 0, 0.7348], ["O", "8j", 0.1895, 0.1677, 0.2164]], "relaxed_in": "r²SCAN", "starting_structure": "a calculated one from the Alexandria database"}, "values": {"electron_mass_mₑ": 2.9, "electron_masses_by_direction_mₑ": {"at 12° from the normal to the ab plane": 2.2, "along b": 2.9, "at 12° from a": 4.2}, "electron_density_of_states_mass_mₑ": 4.1, "effective_density_of_conduction_states_at_300_K_per_cm3": 2.1e+20, "conduction_bottom_at": "near k = (0.27, 0, 0.08)", "distance_to_the_next_conduction_band_of_its_spin_eV": 1.31, "hole_mass_mₑ": 7.6, "hole_masses_by_direction_mₑ": {"at 17° from the normal to the bc plane": 5.7, "along b": 6.8, "at 17° from c": 14}, "hole_density_of_states_mass_mₑ": 11, "effective_density_of_valence_states_at_300_K_per_cm3": 8.9e+20, "valence_top_at": "near k = (0.58, 0, −0.43)", "distance_to_the_next_valence_band_of_its_spin_eV": 0.05}, "ground_state": {"method": "r²SCAN", "program": "dft", "energy_above_hull_meV_per_atom": 15, "magnetic_order": "antiferromagnetic"}, "notes_on_the_results": {"notes": ["The gap of these bands, 1.38 eV, is well under HSE06's, 3.43, but HSE06 can overstate the gaps of such compounds, so either may be the nearer.", "The remaining notes are on the crystal's structure and ground state.", "The crystal lies 15 meV per atom above another structure of this formula, a measured one (COD 9009357) in space group C2/c.", "Without a U, the gap in r²SCAN of a compound with moments on an open d shell can be several times too narrow."]}, "run_times": {"this_property": ["r²SCAN single point with band energies, 6 runs (11 atoms, 288 k-points, spin-polarised): from 15 s (bands at 2 k-points) to 43 s (bands at 290 k-points) on 16 vCPUs (AMD EPYC), summing to 2.8 min.", "BoltzTraP2, band interpolation and Boltzmann transport (11 atoms, 10 bands, 425 irreducible k-points): 13 s on 4 vCPUs (AMD EPYC).", "Together these used 45 vCPU-minutes."]}}